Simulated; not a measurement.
{"material": "amorphous SiO₂/largely crystalline HfO₂ with an oxide layer of 75% Ga and 25% Be", "family": "dipole layers between amorphous silica and largely crystalline hafnia", "design": {"dopant": "Be", "codopant": "Ga", "share": 75}, "added_cations_1e14_per_cm2": {"Be": 1.81, "Ga": 5.44}, "method": "Learned potentials made this structure. NEP89 quenched the two films, and PET-MAD relaxed them, and then, with every mass set to 25 u, melted the middle of the stack at 5000 K, held it at 3200 K for 4.5 ps, cooled it to 1400 K in 9 ps and then to 100 K, and relaxed it. r²SCAN at 500 eV (PAW, Γ point, dipole correction) then relaxed it for up to 12 steps, towards 0.12 eV/Å. Atoms tagged 0 stayed where the potentials put them, and those tagged 2 moved as one body. The undoped stacks' and crystalline oxides' values were calculated beforehand in the DFT code, with the same PAW files. A threshold shift is the vacuum step of a blank, which is the same stack with a layer of HfO₂, less this stack's.", "check_against_measurements": "This method missed its check: for six elements, differences between mean shifts were 0.32 V off, where 0.25 was allowed and predicting no change gives 0.44. That supports a large change's direction, and not its size. The other quantities are unchecked. No measured shift was compared for Be. No measured shift was compared for Ga.", "limits": "There is no silicon channel, gate metal or fixed charge, and the layer was put at the interface by hand. The potentials have no explicit long-range electrostatics. PET-MAD's energies favour large dipoles more than r²SCAN's do, so it probably exaggerates differences between layers. The slab's free faces can set its gap. The melt's height is fixed by an assumed volume for each oxide, which the added thickness mostly repeats.", "note": "This is one small glass. Its step scatters from glass to glass by 0.6 to 1.2 V, depending on the layer, so only the mean of many is a prediction. A state's shares are as the DFT code divides it among the atoms, and another division would give other shares.", "zero_of_the_shifts": "The blank only adds HfO₂ to HfO₂, which should shift nothing, yet its vacuum step lies 0.26 ± 0.05 V from that of the stack with no layer, for an unknown cause. So the zero of these shifts is unsure by about that much, and those from the blank were mostly more negative than the measured ones.", "threshold_shift_of_all_cells_V": {"mean": 0.163, "standard_error": 0.08, "cells": 128, "mean_from_the_stack_with_no_layer": 0.428}, "r2SCAN": {"vacuum_step_hafnia_less_silica_eV": -1.647, "slab_gap_eV": 4.094, "highest_filled_state_shares": {"Si": 0.0, "O": 0.95, "Hf": 0.04, "Ga": 0.0, "Be": 0.0}, "lowest_empty_state_shares": {"Si": 0.02, "O": 0.58, "Hf": 0.09, "Ga": 0.29, "Be": 0.01}, "threshold_shift_V": -0.219, "largest_force_left_eV_per_angstrom": 0.116, "dopants": {"Be": {"effective_coordination_number": 3.39, "oxygen_bond_angstrom": 1.6, "share_of_its_oxygens_on_Si": 0.29, "share_of_its_oxygens_on_Hf": 0.86}, "Ga": {"effective_coordination_number": 3.88, "oxygen_bond_angstrom": 1.836, "share_of_its_oxygens_on_Si": 0.35, "share_of_its_oxygens_on_Hf": 0.7}}, "Si_O_Si_bridges": 41, "oxygens_on_one_Si": 14, "O_O_bonds": 0}, "structure_from_the_learned_potentials": {"cell_angstrom": [10.5, 10.5, 28.0], "elements": "Si O O O O Si O Si O O O O O O O O Si O O O O Si Si O Si Si Si Si O O O O O O O O O Si O O O Si Si O O O Si O Si Si Si Si O O Si O O O O O O O Si Si O O Si Si O Si O O O O O O O Hf O O O O O O Hf Hf Hf Hf Hf Hf Hf O O Hf Hf Hf Hf Hf Hf Hf Hf Hf Hf O O O O O Hf O O O Hf O O Hf O O O O O O O O O O O O O Hf O O Hf O O O O O Hf O O O O O Ga O Ga Ga O O O Be Be Ga O O O O Ga O O Ga O", "tags": "0000011001100101111111111000100010000001101111100111010010010100111111102211121211121211122221211111122122122111212211122212221222112222111221121111111111111111111", "positions_angstrom": [[9.438, 1.567, 7.142], [3.667, 6.087, 7.302], [10.252, 8.343, 5.522], [7.912, 2.169, 7.295], [0.241, 3.894, 8.424], [0.684, 8.926, 11.281], [7.729, 7.834, 13.247], [0.986, 3.529, 7.05], [6.335, 0.138, 7.057], [3.741, 6.133, 11.076], [5.47, 9.365, 14.794], [3.45, 8.221, 8.825], [4.907, 9.695, 5.165], [1.393, 2.085, 10.636], [9.073, 8.654, 8.021], [10.361, 0.235, 14.893], [8.152, 3.538, 15.945], [6.14, 1.232, 13.25], [10.143, 4.86, 10.868], [1.517, 0.82, 12.946], [2.284, 8.553, 11.459], [5.32, 5.945, 10.65], [7.27, 8.191, 11.718], [0.29, 7.965, 10.037], [9.652, 4.713, 9.358], [6.342, 1.71, 7.412], [2.511, 9.424, 8.235], [1.383, 8.343, 5.725], [0.025, 10.36, 10.839], [2.467, 2.821, 7.172], [5.47, 8.047, 7.105], [5.261, 2.635, 6.596], [7.251, 2.091, 11.089], [9.355, 0.16, 6.362], [1.267, 4.969, 6.376], [10.402, 2.577, 6.286], [9.43, 6.233, 8.762], [3.481, 10.419, 5.577], [10.253, 1.352, 8.536], [1.928, 10.452, 9.274], [5.472, 6.427, 9.119], [2.72, 5.62, 6.055], [2.006, 2.174, 12.167], [8.2, 3.933, 9.402], [6.041, 2.291, 8.922], [6.094, 7.072, 11.53], [1.429, 0.489, 14.512], [7.583, 8.795, 5.777], [6.082, 9.27, 6.242], [7.257, 0.857, 12.116], [2.926, 7.156, 12.056], [9.365, 7.723, 9.312], [2.229, 6.995, 5.292], [8.729, 0.965, 12.835], [9.071, 9.065, 6.433], [2.196, 9.582, 5.006], [5.226, 2.128, 15.368], [1.453, 8.596, 7.331], [3.56, 4.339, 5.389], [5.92, 4.418, 10.666], [3.37, 10.364, 7.217], [8.268, 7.936, 10.483], [4.518, 7.212, 8.114], [3.714, 2.834, 6.076], [6.954, 9.817, 11.641], [10.052, 5.577, 13.889], [8.953, 0.798, 14.417], [6.854, 3.224, 9.986], [9.43, 4.409, 16.41], [0.708, 0.89, 9.782], [3.612, 2.192, 12.278], [3.457, 1.497, 5.146], [0.226, 9.838, 20.967], [3.73, 2.064, 21.175], [0.686, 6.655, 17.967], [8.64, 0.682, 18.896], [5.424, 8.573, 19.274], [7.229, 0.592, 22.556], [7.393, 8.366, 17.186], [7.225, 9.838, 20.969], [2.014, 3.716, 19.291], [5.457, 0.648, 19.18], [8.818, 5.804, 18.536], [5.477, 6.999, 22.987], [0.059, 4.204, 18.493], [3.728, 0.59, 22.554], [7.197, 8.256, 15.115], [7.122, 9.95, 18.746], [3.706, 8.396, 15.077], [1.977, 8.429, 21.451], [8.978, 3.182, 21.471], [8.976, 4.556, 22.94], [1.978, 1.742, 22.991], [0.379, 7.362, 14.164], [5.477, 8.429, 21.451], [0.042, 0.302, 18.992], [2.196, 2.226, 17.328], [5.425, 1.977, 17.594], [7.311, 4.557, 18.934], [3.905, 4.61, 18.917], [3.704, 10.01, 18.811], [7.226, 5.848, 22.566], [3.726, 5.849, 22.565], [5.761, 5.817, 18.575], [8.976, 6.998, 22.986], [5.476, 9.803, 22.918], [7.888, 10.165, 14.878], [1.975, 4.556, 22.94], [5.478, 3.18, 21.472], [2.164, 9.557, 14.739], [3.783, 0.848, 17.261], [0.222, 2.186, 17.979], [0.227, 5.848, 22.564], [3.912, 3.41, 17.359], [3.725, 4.588, 20.986], [0.228, 0.592, 22.554], [8.735, 8.571, 19.381], [6.622, 0.484, 16.955], [2.045, 0.778, 18.956], [0.226, 4.59, 20.985], [5.477, 4.557, 22.94], [7.228, 4.59, 20.985], [2.244, 8.562, 19.344], [0.227, 2.067, 21.176], [8.98, 9.801, 22.919], [1.976, 6.998, 22.985], [1.945, 1.651, 15.465], [3.727, 7.312, 21.17], [0.226, 7.312, 21.168], [8.977, 8.427, 21.452], [9.209, 7.194, 15.581], [8.924, 3.396, 19.384], [1.979, 3.181, 21.471], [8.978, 1.741, 22.993], [7.227, 7.311, 21.168], [7.229, 2.066, 21.177], [7.087, 3.391, 17.166], [4.88, 4.402, 13.579], [9.233, 7.586, 17.763], [5.48, 1.741, 22.994], [1.978, 9.803, 22.92], [3.995, 8.666, 17.105], [5.634, 6.863, 15.534], [3.722, 9.837, 20.966], [5.858, 5.314, 14.652], [1.348, 3.416, 12.934], [5.015, 7.342, 17.909], [6.148, 0.56, 15.108], [3.43, 6.201, 17.82], [10.492, 8.595, 12.718], [2.006, 7.026, 15.369], [9.138, 5.512, 15.178], [1.24, 8.098, 18.358], [4.79, 2.584, 13.581], [1.588, 6.391, 12.662], [1.427, 4.208, 16.857], [7.604, 4.751, 14.918], [8.477, 2.168, 15.176], [0.495, 4.857, 12.408], [5.55, 3.352, 19.33], [0.215, 9.15, 17.777], [1.953, 5.909, 16.785], [3.856, 7.538, 13.306]]}, "structure_after_r2SCAN": {"cell_angstrom": [10.5, 10.5, 28.0], "elements": "Si O O O O Si O Si O O O O O O O O Si O O O O Si Si O Si Si Si Si O O O O O O O O O Si O O O Si Si O O O Si O Si Si Si Si O O Si O O O O O O O Si Si O O Si Si O Si O O O O O O O Hf O O O O O O Hf Hf Hf Hf Hf Hf Hf O O Hf Hf Hf Hf Hf Hf Hf Hf Hf Hf O O O O O Hf O O O Hf O O Hf O O O O O O O O O O O O O Hf O O Hf O O O O O Hf O O O O O Ga O Ga Ga O O O Be Be Ga O O O O Ga O O Ga O", "tags": "0000011001100101111111111000100010000001101111100111010010010100111111102211121211121211122221211111122122122111212211122212221222112222111221121111111111111111111", "positions_angstrom": [[9.438, 1.567, 7.142], [3.667, 6.087, 7.302], [10.252, 8.343, 5.522], [7.912, 2.169, 7.295], [0.241, 3.894, 8.424], [0.676, 8.929, 11.294], [7.743, 7.835, 13.235], [0.986, 3.529, 7.05], [6.335, 0.138, 7.057], [3.723, 6.122, 11.104], [5.411, 9.349, 14.782], [3.45, 8.221, 8.825], [4.907, 9.695, 5.165], [1.392, 2.088, 10.612], [9.073, 8.654, 8.021], [10.333, 0.194, 14.882], [8.04, 3.498, 15.954], [6.129, 1.226, 13.257], [10.106, 4.839, 10.869], [1.463, 0.847, 12.928], [2.27, 8.533, 11.491], [5.302, 5.946, 10.667], [7.266, 8.193, 11.714], [0.281, 7.974, 10.044], [9.64, 4.707, 9.35], [6.342, 1.71, 7.412], [2.511, 9.424, 8.235], [1.383, 8.343, 5.725], [0.025, 10.366, 10.842], [2.467, 2.821, 7.172], [5.47, 8.047, 7.105], [5.261, 2.635, 6.596], [7.253, 2.095, 11.097], [9.355, 0.16, 6.362], [1.267, 4.969, 6.376], [10.402, 2.577, 6.286], [9.43, 6.233, 8.762], [3.481, 10.419, 5.577], [10.253, 1.352, 8.536], [1.926, 10.443, 9.281], [5.454, 6.434, 9.138], [2.72, 5.62, 6.055], [2.017, 2.163, 12.132], [8.186, 3.93, 9.387], [6.04, 2.28, 8.927], [6.079, 7.076, 11.547], [1.388, 0.546, 14.499], [7.583, 8.795, 5.777], [6.082, 9.27, 6.242], [7.246, 0.858, 12.12], [2.876, 7.12, 12.086], [9.363, 7.722, 9.311], [2.229, 6.995, 5.292], [8.704, 0.954, 12.863], [9.071, 9.065, 6.433], [2.196, 9.582, 5.006], [5.118, 2.086, 15.357], [1.453, 8.596, 7.331], [3.56, 4.339, 5.389], [5.915, 4.421, 10.671], [3.37, 10.364, 7.217], [8.256, 7.929, 10.473], [4.518, 7.212, 8.114], [3.714, 2.834, 6.076], [6.948, 9.818, 11.634], [9.968, 5.483, 13.885], [8.908, 0.761, 14.445], [6.848, 3.224, 9.988], [9.307, 4.377, 16.432], [0.706, 0.885, 9.776], [3.622, 2.112, 12.228], [3.457, 1.497, 5.146], [0.053, 9.83, 20.974], [3.557, 2.056, 21.183], [0.523, 6.678, 17.982], [8.488, 0.656, 18.971], [5.272, 8.559, 19.304], [7.056, 0.584, 22.563], [7.294, 8.396, 17.156], [7.052, 9.829, 20.976], [1.848, 3.7, 19.297], [5.3, 0.631, 19.164], [8.635, 5.788, 18.514], [5.304, 6.99, 22.994], [-0.113, 4.193, 18.479], [3.555, 0.582, 22.562], [7.123, 8.216, 15.097], [6.983, 9.934, 18.748], [3.643, 8.408, 15.086], [1.804, 8.421, 21.459], [8.804, 3.174, 21.479], [8.802, 4.548, 22.948], [1.805, 1.734, 22.998], [0.236, 7.298, 14.132], [5.304, 8.42, 21.459], [-0.101, 0.329, 19.014], [2.047, 2.246, 17.325], [5.268, 1.96, 17.579], [7.147, 4.532, 18.938], [3.732, 4.587, 18.918], [3.541, 10.018, 18.814], [7.053, 5.84, 22.573], [3.553, 5.841, 22.573], [5.584, 5.793, 18.586], [8.803, 6.989, 22.994], [5.302, 9.795, 22.926], [7.842, 10.13, 14.904], [1.802, 4.548, 22.948], [5.305, 3.172, 21.48], [2.256, 9.706, 14.761], [3.615, 0.847, 17.251], [0.062, 2.185, 17.971], [0.054, 5.84, 22.572], [3.766, 3.41, 17.352], [3.552, 4.58, 20.994], [0.055, 0.584, 22.562], [8.548, 8.517, 19.394], [6.512, 0.485, 16.966], [1.902, 0.8, 18.975], [0.053, 4.582, 20.992], [5.304, 4.548, 22.947], [7.054, 4.582, 20.993], [2.086, 8.567, 19.336], [0.054, 2.058, 21.183], [8.807, 9.793, 22.927], [1.803, 6.99, 22.992], [1.806, 1.759, 15.441], [3.554, 7.304, 21.177], [0.053, 7.303, 21.175], [8.804, 8.419, 21.459], [9.085, 7.114, 15.571], [8.757, 3.385, 19.39], [1.806, 3.172, 21.479], [8.805, 1.732, 23.001], [7.054, 7.303, 21.176], [7.056, 2.058, 21.184], [6.942, 3.386, 17.152], [4.824, 4.356, 13.53], [9.076, 7.575, 17.77], [5.307, 1.733, 23.001], [1.805, 9.795, 22.927], [3.91, 8.666, 17.113], [5.596, 6.826, 15.486], [3.549, 9.829, 20.974], [5.796, 5.295, 14.584], [1.432, 3.44, 12.902], [4.819, 7.328, 17.988], [6.098, 0.539, 15.115], [3.25, 6.204, 17.854], [10.472, 8.604, 12.726], [1.823, 7.119, 15.394], [9.036, 5.457, 15.168], [1.058, 8.122, 18.365], [4.745, 2.543, 13.564], [1.512, 6.37, 12.663], [1.293, 4.241, 16.881], [7.525, 4.683, 14.884], [8.417, 2.118, 15.224], [0.452, 4.81, 12.408], [5.38, 3.335, 19.332], [0.037, 9.171, 17.812], [1.786, 5.953, 16.787], [3.781, 7.451, 13.367]]}, "run_times": ["melt and quench of 2 cells with the learned potential PET-MAD, 64 runs (163 atoms): 2,956 to 6,486 s each on 4 vCPUs (AMD EPYC).", "r²SCAN relaxation, 128 runs (163 atoms): 114 to 1,093 s each on 16 vCPUs (AMD EPYC, Intel Xeon).", "HSE06 single point, 4 runs (163 atoms): 380 to 1,127 s each on 16 vCPUs (AMD EPYC, Intel Xeon)."]}